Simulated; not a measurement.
{"formula": "EuPd2As2", "space_group": "I4/mmm", "property": "orbital make-up of the electronic states", "method": {"name": "r²SCAN, with Löwdin's projections of the states", "program": "our DFT code", "known_error": "In our tests on 61 crystals, our DFT code and VASP agreed within 0.05 eV on a centre and 1 point on a share nine times in ten, but another choice of orbitals often changes a share by 10 to 60% of itself, and typically moves a centre by 0.1 eV, or by 0.3 for an early metal's d and 0.7 for a metal's p."}, "notes": ["Our DFT code projects the states on free atoms' orbitals, made orthogonal by Löwdin's method, and our own script averages over energy, so counts and shares are approximate.", "A shell's centre is the mean energy of the middle 80% of its filled states, over all its element's atoms, and its marks are the means around their 10% and 90% points. Its count includes its share of the bonds, so a formally empty shell has one too.", "Energies are from the Fermi level, and states are counted down to −12 eV, or −17 for Eu 5d, As 4s and As 4p. A shell may have gaps between its marks, so its centre is a mean and needn't be a level. Weight in a distant band can pull a mark far out, and the centre too.", "Densities of states are of both spins, and are converged to about 5%, except beside narrow peaks and in dips. Those at the Fermi level are averaged over about 0.1 eV, so beside a steep edge they take in its tail.", "The rest of the states lies in shells that aren't named, such as most elements' outer s, or in no orbital, as between the atoms. Most metals' empty p shells aren't projected on, so their neighbours' counts and shares take in part of that weight.", "The d shell of Eu is wide enough to take in part of the neighbours' states, so its weight in the filled states and at the Fermi level can be too high.", "These states are calculated without spin–orbit coupling, which would split Eu 4f.", "The remaining notes are on the crystal's structure and ground state.", "r²SCAN puts Eu's filled 4f levels too high, which narrows the gap of a compound of divalent Eu or closes it, and its volume can be 5% too small.", "r²SCAN can choose the wrong magnetic order in a metal."], "structure": {"cell": {"a": 4.326, "c": 10.321}, "sites": [["Eu", "2a", 0, 0, 0], ["Pd", "4d", 0, 0.5, 0.25], ["As", "4e", 0, 0, 0.3793]], "relaxed_in": "r²SCAN", "starting_structure": "a calculated one from the Materials Project"}, "values": {"filled_shells": {"Eu 5d": {"electrons_per_atom": 1.7, "centre_eV": null, "lower_mark_eV": null, "upper_mark_eV": -0.5}, "Eu 4f": {"electrons_per_atom": 6.8, "centre_eV": -0.36, "lower_mark_eV": -0.5, "upper_mark_eV": -0.2}, "Pd 4d": {"electrons_per_atom": 9.3, "centre_eV": -3.3, "lower_mark_eV": -5.1, "upper_mark_eV": -1.3}, "As 4s": {"electrons_per_atom": 1.5, "centre_eV": -11.77, "lower_mark_eV": -13.2, "upper_mark_eV": -5.8}, "As 4p": {"electrons_per_atom": 3.5, "centre_eV": -4.12, "lower_mark_eV": -6.3, "upper_mark_eV": -0.8}}, "states_at_the_fermi_level_per_eV_per_atom": 0.49, "mean_states_per_eV_per_atom_in_ranges_from_the_fermi_level": {"−1.5 to 0 eV": 1.49, "−0.3 to 0 eV": 1.34, "0 to 0.3 eV": 0.4, "0 to 1.5 eV": 0.34}, "shares_at_the_fermi_level_percent": {"Eu 4f": 31, "As 4p": 25, "Pd 4d": 23, "Eu 5d": 12, "As 4s": 3, "the rest": 4}, "states_at_the_fermi_level_per_eV_per_atom_of_its_element": {"Eu 5d": 0.31, "Eu 4f": 0.78, "Pd 4d": 0.29, "As 4s": 0.04, "As 4p": 0.31}}, "ground_state": {"method": "r²SCAN", "program": "our DFT code", "energy_above_hull_meV_per_atom": 0, "magnetic_order": "antiferromagnetic"}, "notes_on_the_results": {"notes": ["Part of Eu 5d lies far down, among the s bands, which pull its lower mark down to −11.7 eV, and can pull its centre too, which comes out at −3.66 eV, so neither is given as a value.", "Within 1.5 eV of the Fermi level the density of states, per eV and atom and averaged over about 0.1 eV, is highest (5.43) at −0.35 eV. It stays above half of that from −0.47 to −0.23 eV. Within 1.5 eV of the Fermi level it is lowest (0.24) at +0.80 eV."]}, "run_times": {"this_property": ["Our DFT code, r²SCAN single point with density of states (10 atoms, 9×9×9 k-mesh, 17×17×17 k-mesh for the density of states, spin-polarised): 5.1 min on 16 vCPUs (AMD EPYC)."]}}